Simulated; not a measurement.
{"formula": "K2Si4O9", "space_group": "P6_3/m", "property": "band gap", "method": {"name": "HSE06, without phonons or spin–orbit coupling, but for the values that name the coupling", "program": "dft"}, "notes": ["The remaining notes are on the crystal's structure and ground state.", "The measured crystal that matches it was made under high pressure, and may be only metastable at normal pressure."], "structure": {"cell": {"a": 6.615, "c": 9.533}, "sites": [["K", "4f", "1/3", "2/3", 0.0569], ["Si", "2b", 0, 0, 0], ["Si", "6h", 0.3652, 0.1308, 0.25], ["O", "6h", 0.4907, 0.4174, 0.25], ["O", "12i", 0.0214, 0.7898, 0.6061]], "relaxed_in": "r²SCAN", "starting_structure": "a measured one from the Crystallography Open Database"}, "values": {"band_gap_eV": 6.64, "gap_type": "indirect", "valence_top_at": "M", "conduction_bottom_at": "Γ", "least_direct_gap_eV": 6.99, "least_direct_gap_at": "Γ", "band_gap_with_spin_orbit_eV": 6.64}, "ground_state": {"method": "r²SCAN", "program": "dft", "energy_above_hull_meV_per_atom": 0, "band_gap_eV": 5.56, "magnetic_order": "none"}, "notes_on_the_results": {"notes": ["Spin–orbit coupling doesn't change the gap in r²SCAN on this structure, and so is taken not to change HSE06's."], "on_the_method": {"known_error": "In our tests on 19 crystals other than halides to which it gave over 6 eV, HSE06 missed the measured gap, mostly an edge of absorption, by 0.65 eV on average, and was usually too narrow."}}, "run_times": {"this_property": ["HSE06 single point with band energies (30 atoms, 18 k-points, bands at 1 k-point): 26 s on 16 vCPUs (AMD EPYC).", "r²SCAN+SOC single point with band energies (30 atoms, 48 k-points, with a search for the band edges): 4.4 min on 16 vCPUs (AMD EPYC).", "Together these used 77 vCPU-minutes.", "Of these, the runs added for a study of the band edges with spin–orbit coupling used 70 vCPU-minutes."]}}